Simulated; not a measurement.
{"formula": "GaUBr6", "space_group": "C2/m", "property": "effective masses", "method": {"name": "r²SCAN+rVV10 without spin–orbit coupling or phonons, as the bare bands' conductivity masses, averaged over each edge's carriers at 300 K", "program": "The DFT code and BoltzTraP2 26.3.1"}, "notes": ["A carrier's mass is the harmonic mean over directions.", "The distance to the next band is the least at one k-point, among the states within 0.1 eV of the edge.", "The moments are held in their order, which a real crystal may have lost at 300 K. Another order, even of nearly the same energy, can halve or double a heavy mass.", "Values are capped at 50 mₑ. A heavier mass is only rough, and the interpolation's noise can make it far too light.", "In reality an actinide's 5f bands are much changed by spin–orbit coupling and by correlation, which are left out, so the figures for any edge that is made of them are only a rough guide.", "The remaining notes are on the crystal's structure and ground state.", "A partly filled 5f shell has several states in r²SCAN, and a calculation can end in one that is up to 0.1 eV per atom above the lowest, with another gap and another ranking of the magnetic orders.", "The ground state's moments on uranium are the spins alone, without the orbital moments that spin–orbit coupling brings. The real moments on uranium, and their order, may be quite different, or they may vanish.", "r²SCAN puts the filled 5f levels of uranium too high and the empty ones too low, so the real gap may be much wider than r²SCAN's, as it was by 1.5 to 2 eV in our tests of three dioxides.", "r²SCAN+rVV10 can choose the wrong magnetic order, or give one to a crystal that really has none."], "caution": "Some of these results are doubtful; see the notes after them.", "values": {"electron_mass_mₑ": 5.5, "electron_masses_by_direction_mₑ": {"along c": 1.9, "normal to the bc plane": "over 50", "along b": "over 50"}, "electron_mass_within_layers_mₑ": 3.7, "electron_density_of_states_mass_mₑ": 8.4, "effective_density_of_conduction_states_at_300_K_per_cm3": 6.1e+20, "distance_to_the_next_conduction_band_of_its_spin_eV": 0.03, "hole_mass_mₑ": 1.5, "hole_masses_by_direction_mₑ": {"along [101]": 0.67, "along [10−1]": 2.2, "along b": 15}, "hole_mass_within_layers_mₑ": 1.0, "hole_density_of_states_mass_mₑ": 3.5, "effective_density_of_valence_states_at_300_K_per_cm3": 1.6e+20, "distance_to_the_next_valence_band_of_its_spin_eV": 0.26}, "structure": {"cell": {"a": 7.138, "b": 11.371, "c": 6.979, "beta": 105.84}, "sites": [["Ga", "2a", 0, 0, 0], ["U", "2d", 0, 0.5, 0.5], ["Br", "4i", 0.2442, 0, 0.7196], ["Br", "8j", 0.2165, 0.3364, 0.7431]], "relaxed_in": "r²SCAN+rVV10", "starting_structure": "a calculated one from the Alexandria database"}, "ground_state": {"method": "r²SCAN+rVV10", "program": "dft", "energy_above_hull_meV_per_atom": 139, "magnetic_order": "antiferromagnetic"}, "notes_on_the_results": {"notes": ["Electrons: 1.91 mₑ along c, 88 normal to the bc plane and 100 along b, with a harmonic mean of 5.51. Within the layers the mass runs from 1.91 mₑ along c to 88 normal to the bc plane, with a harmonic mean of 3.74, or 3.68 with the heavier counted as 50. Their density-of-states mass, with all bands and valleys, is 8.38 mₑ. At the edge's own wavevector, the next band of its spin lies 0.18 eV higher. Among the states within 0.1 eV of the edge, that vertical distance falls to about 0.03 eV.", "The magnetic cell is twice as large as the crystal's primitive cell. That folds the bands, so the next band can be the same one, brought from another wavevector."], "on_the_method": {"known_error": "We have no test on magnets or on bands as narrow as its electrons', whose masses depend strongly on the functional, and whose real carriers often hop as small polarons."}}, "run_times": {"this_property": ["r²SCAN+rVV10 single point with band energies, 6 runs (16 atoms, 90 k-points, spin-polarised): from 20 s (bands at 55 k-points) to 2.0 min (bands at 320 k-points) on 16 vCPUs, summing to 6.5 min.", "BoltzTraP2, band interpolation and Boltzmann transport (16 atoms, 18 bands, 586 irreducible k-points): 8 s on 4 vCPUs (AMD EPYC).", "Together these used 1.7 vCPU-hours."]}}